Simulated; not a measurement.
{"formula": "Nb2P4O15", "space_group": "P2_1", "property": "point defect", "of": {"defect": "Nb vacancy", "site": ["Nb", "2a", 0.1961, 0, 0.4017]}, "method": {"name": "r²SCAN supercell at one k-point, searched from several starting structures in PBEsol, corrected for its size, and set against HSE06's band edges", "program": "VASP 6.6.1, with our DFT code for the band edges and the permittivity, and pydefect 0.10.1 for the correction"}, "notes": ["Charges from +3 to −5 were calculated, in a supercell of 84 atoms whose images lie 10.7 Å apart. There, at one mean-value k-point, away from Γ, VASP relaxed 78 defect structures with PBEsol, and then, with r²SCAN, the best at each charge that the defect held. A relaxation stops, often at its first step in the second functional, once it is predicted to gain under 4 meV more in the first or 8 meV in the second, and that gain is counted. One that runs out of steps may have up to 50 meV left. The size correction (after Kumagai and Oba) uses a static permittivity of 6.6 to 8.3 by axis. Of two sites it is on the one that is lowest at a charge of −5, by 1.28 eV in PBEsol. Its other charges were started only there, and on another site its levels may differ. Of the four sites that Nb has, only three were calculated.", "Only the nearest neighbours are listed, so longer bonds may be left out.", "The remaining notes are on the crystal's structure and ground state.", "In a wide-gap oxide of Ti, V, Nb, Ta, Mo or W, the gap in r²SCAN is typically 0 to 15% below the measured edge of absorption, by our tests."], "caution": "Some of these results are doubtful; see the notes after them.", "values": {"stable_charges": null, "transition_levels": null}, "structure": {"cell": {"a": 8.435, "b": 6.649, "c": 10.951, "beta": 105.79}, "sites": [["Nb", "2a", 0.1961, 0, 0.4017], ["Nb", "2a", 0.2158, 0.9766, 0.8975], ["P", "2a", 0.1732, 0.6731, 0.1432], ["P", "2a", 0.1901, 0.2971, 0.6577], ["P", "2a", 0.413, 0.6149, 0.6113], ["P", "2a", 0.4163, 0.3512, 0.1456], ["O", "2a", 0.0153, 0.5566, 0.094], ["O", "2a", 0.0355, 0.4152, 0.5983], ["O", "2a", 0.1606, 0.2149, 0.3159], ["O", "2a", 0.1707, 0.809, 0.7769], ["O", "2a", 0.1735, 0.809, 0.2534], ["O", "2a", 0.1993, 0.2271, 0.7909], ["O", "2a", 0.2193, 0.1273, 0.5739], ["O", "2a", 0.2218, 0.7826, 0.0376], ["O", "2a", 0.2815, 0.7108, 0.5113], ["O", "2a", 0.3089, 0.1986, 0.0661], ["O", "2a", 0.319, 0.5193, 0.1975], ["O", "2a", 0.3451, 0.4425, 0.6823], ["O", "2a", 0.4463, 0.0215, 0.4294], ["O", "2a", 0.464, 0.957, 0.9143], ["O", "2a", 0.4818, 0.7692, 0.7213]], "relaxed_in": "r²SCAN", "starting_structure": "a calculated one from the Materials Project"}, "ground_state": {"method": "r²SCAN", "program": "our DFT code", "energy_above_hull_meV_per_atom": 15, "magnetic_order": "none"}, "notes_on_the_results": {"notes": ["The band edges are HSE06's, by our DFT code, 5.3 eV apart. Aligned by the mean electrostatic potential, HSE06's valence-band top lies 0.81 eV below r²SCAN's, and its conduction-band bottom 0.46 eV above r²SCAN's, whose gap is 4.08 eV with the supercell's settings. Unless it is said below, a deep level stays put while those edges move, so its depth changes by that edge's shift.", "The defect's levels aren't settled, since at a charge of +3, +1, 0 and −1 the whole cell rearranged.", "The study goes on without counting those runs of the defect, so none of the numbers below is settled. That leaves no calculated state at a charge of 0 and −1, though one there may be stable. It may lie far lower, so any formation energy below may be far too high, and any charge beyond those that were calculated is a guess. As the Fermi level rises through the gap, the defect's charge goes from +2 to +1, then −2, then −3, then −5. (+2/+1) lies 1.14 eV above the valence-band top and 4.20 eV below the conduction-band bottom. (+1/−2) isn't settled: at a charge of 0, a state that holds its electron may be missing. The charge of +1 may not be stable at all, since the state at a charge of −1 may lie lower. The charge of −2 may not be stable at all, since the state at a charge of 0 may lie lower. (−2/−3) lies 4.07 eV above the valence-band top and 1.27 eV below the conduction-band bottom. (−3/−5) lies 4.11 eV above the valence-band top and 1.23 eV below the conduction-band bottom. It takes more than one electron at once (negative U), and there the charge −4 lies 0.73 eV higher.", "At a charge of −5, one O atom nearby moves 2.3 Å away from the site, and then has 1 P at 1.63 Å and 1 Nb at 2.03 Å. At a charge of −3, one O atom nearby moves 2.3 Å, and then has 1 O at 1.52 Å and 1 P at 1.81 Å. At a charge of −2, with one unpaired electron and 80% of the atoms' spin on one O, one O atom nearby moves 1.6 Å, and then has 1 O at 1.39 Å. At a charge of +1, one O atom nearby moves 2.4 Å, into the empty site, and then has 1 O at 1.25 Å, while one other O atom moves 1.8 Å. At a charge of +2, with one unpaired electron and 66% of the atoms' spin on two O, one O atom nearby moves 2.4 Å, into the empty site, and then has 1 O at 1.26 Å, while one other O atom moves 1.8 Å.", "Formation energy, not settled: 5.66 eV with the Fermi level in mid-gap (1.85 eV at the valence-band top and −2.40 eV at the conduction-band bottom), under the conditions of growth that favour the defect most, with a chemical potential, counted from the element at 0 K, of −8.82 eV for Nb, in equilibrium with O₂ gas at 1000 K and 1 bar, solid P₂O₅ from the Materials Project and solid Nb₅O₂(PO₄)₇. Under the conditions that favour it least, it costs 3.56 eV more. Where the energy is below zero, the defect would form until it had moved the Fermi level. These energies put the crystal 15 meV per atom above its competing phases of other formulas, which is within the functional's error, so it is taken as level with them, which narrows the chemical potentials' range or fixes them.", "At a charge of −3 the defect can capture a hole from the valence-band top, which frees 4.07 eV. Its luminescence isn't settled, since its levels aren't, so these numbers are only for information. The atoms then move, by 8.6 amu^½ Å in mass-weighted distance, and give 1.76 eV to phonons, so the emission peaks at 2.31 eV. Of that relaxation, 0.13 eV is the correction for the cell's size, mostly for the ions' polarisation beyond it. The motion and its forces are only those within the cell. By the forces that set off that motion, the phonons' mean energy is 39 meV, and so the Huang–Rhys factor is 45. That makes the band 0.62 eV wide at half its height in the cold, and 0.77 eV at 300 K. The two states' parabolas cross 0.76 eV up, which is the classical barrier to capture without light. Any error in HSE06's gap passes into these energies.", "At a charge of +3, +2, +1, 0, −1, −2 and −3 at least one starting structure didn't settle, or rearranged the whole cell, and is left out. It didn't settle on every site, so a lower one may have been missed. At a charge of −3 or above, the vacancy's holes can bond the anions around it in many ways. So further starting structures brought those anions together, or moved one towards the empty site. The most promising new structures, if any, were also relaxed in r²SCAN, and count where it finds them clearly lower. A still lower one isn't ruled out. At a charge of −5 the correction for the cell's size is 5.6 eV. It takes the charge as a point, and hasn't been tested here at so high a charge, so what rests on that state is less sure than usual. Not every starting structure settled in the search for a distortion that traps an electron at a charge of +1, so a lower state at a charge of 0 may have been missed.", "These further numbers aren't settled. States at a charge of +3, +1, 0 and −1 aren't counted, since the whole cell rearranged. If they are counted, then by r²SCAN's own states, at +3, +2, +1, 0, −1, −2, −3, −4 and −5, (+3/+1) lies 1.39 eV above the valence-band top, (+1/−1) lies 2.30 eV below the conduction-band bottom, (−1/−2) lies 2.30 eV below the conduction-band bottom, the metastable (+1/0) lies 1.43 eV below the conduction-band bottom and the uncounted state at a charge of 0 misses being stable by 0.87 eV. The formation energy in mid-gap is then 5.55 eV, under the conditions of growth that favour the defect most. At a charge of 0 the search for a trapped electron found one that is bound by 3.26 eV, but its level reached the gap's other edge, where this method can't follow it. The distortion that traps the electron costs 0.75 eV, so that its light would peak at 1.33 eV.", "The remaining notes are on the crystal's structure and ground state.", "The crystal's relaxation began in space group P1 with 42 atoms in the primitive cell, and ended within 0.03 Å of the higher symmetry of space group P2_1."], "on_the_method": {"known_error": "This sort of defect wasn't checked systematically, but donors' levels deeper than 0.1 eV were 0.4 eV from measured ones on average, and anion vacancies' 0.6 eV; formation energies were 0.5 eV off for Schottky and Frenkel pairs, nearly all in halides, and a like calculation of neutral oxygen vacancies was 0.8 eV off."}}, "run_times": {"this_property": ["Our DFT code, r²SCAN single point, 2 runs (42 atoms): 22 s (18 k-points) and 73 s (72 k-points) on 16 vCPUs (Intel Xeon).", "Our DFT code, HSE06 single point with band energies (42 atoms, 12 k-points, bands at 1 k-point): 7.6 min on 16 vCPUs (Intel Xeon).", "Our DFT code, r²SCAN single point with band energies (42 atoms, 45 k-points, bands at 4 k-points): 46 s on 16 vCPUs (Intel Xeon).", "Our DFT code, r²SCAN DFPT Γ-point phonons, permittivity and Born charges with their ground state (42 atoms, 18 k-points, further k-points of its own for the field's response): 4.5 min on 16 vCPUs (AMD EPYC).", "pydefect, finite-size charge corrections, 93 runs: 1 to 5 s each on 4 vCPUs, summing to 3.8 min.", "Its runs, timed or not, include those on the perfect crystal, and any on an element, but not those behind its hull of competing phases."]}}